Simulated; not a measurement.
{"formula": "Na2TlCl3", "space_group": "Pmc2_1", "property": "refractive index and optical absorption", "method": {"name": "r²SCAN+rVV10 by independent particles, moved to HSE06's gap, without excitons, local fields, phonons or spin–orbit coupling", "program": "dft", "known_error": "In our tests on 54 crystals with direct gaps over 1.2 eV, it missed the refractive index measured below the gap by 3% on average, while Abbe numbers were about a quarter too high, and absorption near the edge was often only half the measured."}, "notes": ["If p, d or f levels of Tl form a band edge, spin–orbit coupling mixes them, which can shrink the spread between polarisations.", "The onsets share the error of HSE06's gap. In our tests on ten halides of Tl or Pb, HSE06 without spin–orbit coupling missed the measured gap by 0.3 eV on average, either way.", "In our tests on five halides of Tl or Pb, HSE06's gap with the coupling was 0.4 to 1.0 eV narrower than the measured one.", "Coordinates of k are in the reciprocal axes of the conventional cell.", "The remaining notes are on the crystal's structure and ground state.", "Without spin–orbit coupling, the gap in r²SCAN+rVV10 of a halide of Tl or Pb is typically about 10% too narrow.", "With spin–orbit coupling a gap in r²SCAN+rVV10 is usually too narrow, so it needn't be nearer the real one than the gap without."], "caution": "Some of these results are doubtful; see the notes after them.", "structure": {"cell": {"a": 3.857, "b": 11.008, "c": 7.055}, "sites": [["Na", "2a", 0, 0.2154, 0], ["Na", "2b", 0.5, 0.4917, 0.4909], ["Tl", "2a", 0, 0.1433, 0.5034], ["Cl", "2a", 0, 0.3983, 0.7438], ["Cl", "2b", 0.5, 0.0701, 0.8408], ["Cl", "2b", 0.5, 0.3042, 0.2331]], "relaxed_in": "r²SCAN+rVV10", "starting_structure": "a calculated one from the Alexandria database"}, "values": {"refractive_index_at_long_wavelengths": 1.82, "electronic_permittivity": 3.32, "refractive_index_at_589_nm": 1.87, "refractive_index_at_589_nm_by_polarisation": {"along a": 1.87, "along b": 1.86, "along c": 1.88}, "birefringence_at_long_wavelengths": 0.015, "birefringence_at_589_nm": 0.017, "abbe_number": 24, "onset_of_direct_absorption_at_1_per_μm_eV": 4.56, "onset_above_band_gap_eV": 0.46, "onset_of_direct_absorption_at_10_per_μm_eV": 4.89, "direct_absorption_at_589_nm_per_μm": 0, "efficiency_of_an_ideal_solar_cell_0.5_μm_thick_by_direct_absorption_percent": 0.0}, "ground_state": {"method": "r²SCAN+rVV10", "program": "dft", "energy_above_hull_meV_per_atom": 59, "magnetic_order": "none"}, "notes_on_the_results": {"notes": ["Every transition is moved up by 0.49 eV, which makes the least direct gap 4.55 eV, as in HSE06. The band gap in HSE06 is 4.09 eV, and without phonons nothing is absorbed between the two.", "The transition across r²SCAN+rVV10's least direct gap, at the zone-boundary point k = (0.5, 0, 0), is allowed: its Kane energy 2|p|²/m is 1.87 eV, as a mean over polarisations (5.6 along a, 0.00 along b and 0.00 along c).", "Some polarisation reaches 1 per μm at 4.55 eV, and at 4.87 eV all of them do, a spread of 0.31 eV. By axis, it is first reached at 4.55 eV along a, 4.87 eV along b and 4.84 eV along c.", "Up to 12 eV, the mean ε₂, smoothed by 0.1 eV, has peaks of 4.8 at 6.5 eV, 4.6 at 6.9 eV and 4.3 at 10.7 eV.", "Spin–orbit coupling, which is left out, narrows the least direct gap by 0.31 eV, and may move the onsets by as much."]}, "run_times": {"this_property": ["HSE06 single point with band energies (12 atoms, 30 k-points, bands at 6 k-points): 15 s on 16 vCPUs (Intel Xeon).", "r²SCAN+rVV10 single point with independent-particle optics (12 atoms, 60 k-points, 30-point k-mesh for the optics, 107 bands, k·p interpolation between the k-points): 55 s on 4 vCPUs (Intel Xeon).", "r²SCAN+rVV10 single point with independent-particle optics (12 atoms, 60 k-points, 1 k-point for the optics, 28 empty bands): 33 s on 4 vCPUs (Intel Xeon).", "Together these used 9.9 vCPU-minutes."]}}